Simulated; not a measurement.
{"formula": "LaIn2Ge2", "space_group": "P-3m1", "property": "Bader charges", "method": {"name": "r²SCAN, with Bader's analysis of the density", "program": "our DFT code", "known_error": "In our tests on over 100 crystals, our DFT code's and VASP's mean charges of an element differed by 0.01 e in the median, and by about 0.3 e at most, in perchlorates, where our DFT code's match a calculation with all the electrons."}, "notes": ["A Bader charge is not an oxidation state: in a salt it's usually smaller, and in an alloy it also counts how the atoms share the space.", "Our own script averages the atoms' charges, and gives any maximum of the density on a bond between two like atoms of a non-metal or metalloid to those atoms.", "Electrons between the atoms, as in an electride, count as an atom's unless the density has a maximum there."], "values": {"mean_charges_e": {"La": 1.5, "In": 0.29, "Ge": -1.04}, "mean_basin_volumes_Å3": {"La": 24.4, "In": 24.8, "Ge": 28.4}}, "structure": {"cell": {"a": 4.645, "c": 6.994}, "sites": [["La", "1a", 0, 0, 0], ["In", "2d", "1/3", "2/3", 0.3518], ["Ge", "2d", "1/3", "2/3", 0.7499]], "relaxed_in": "r²SCAN", "starting_structure": "a calculated one from the Alexandria database"}, "ground_state": {"method": "r²SCAN", "program": "our DFT code", "energy_above_hull_meV_per_atom": 8, "magnetic_order": "none"}, "run_times": {"this_property": ["Our DFT code, r²SCAN single point with Bader charges (5 atoms, 756 k-points): 13 s on 4 vCPUs (AMD EPYC)."]}}